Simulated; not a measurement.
{"formula": "La8CoAu2", "space_group": "C2/m", "property": "magnetic ground state among collinear orders", "method": {"name": "r²SCAN", "program": "dft", "known_error": "On metals with no moment on V to Ni or in an f shell in our tests, it told rightly whether a magnet has a net moment or is an antiferromagnet in 4 of 7, gave moments to 7 of 18 that have no magnetic order, and made weak magnets' moments several times too large. Its competing phases and elements may have used any of our builds. Put on one zero, their energies agreed within 0.13 meV per atom in nine of ten, but about one magnetic run in fifty ended in another state."}, "notes": ["The moments are spins alone, and a site's is that within a sphere whose radius is about 0.4 of its atom's shortest bond.", "A label such as La1 counts that element's sites, in the structure's order.", "The values with spin–orbit coupling rest on a further run, with no atom moved and the spins started along c. All the others leave it out.", "The polarisation is averaged over about 0.1 eV.", "Moments that are too large can reverse the polarisation's sign, as they do in iron.", "r²SCAN puts the magnetic metals Cr, Fe and Co too low in energy beside many of their compounds, so one that has been made can seem unstable, most of all where that element is among its competing phases.", "In our tests r²SCAN made most magnetic metals' net moments too large, a few by over half. A weak moment can be several times too large, and even a large one may not be real."], "caution": "Some of these results are doubtful; see the notes after them.", "values": {"magnetic_order": "ferromagnetic", "kind_of_order_is_decided_in_this_method": false, "net_moment_μB_per_formula_unit": 1.51, "magnetisation_T": 0.049, "site_moments_μB": {"La1": 0.15, "La2": 0.08, "La3": -0.04, "La4": 0.03, "Co": 0.12}, "spin_polarisation_at_fermi_level_percent": 17, "with_spin_orbit": {"net_spin_moment_μB_per_formula_unit": 1.4}, "without_it_on_the_same_k_points": {"net_spin_moment_μB_per_formula_unit": 1.47}, "list_of_orders": [{"order": "parallel spins", "energy_meV_per_magnetic_atom": 0}, {"order": "parallel spins on La1 with La2 opposed", "energy_meV_per_magnetic_atom": 6.6}, {"order": "parallel spins (no moment on La)", "energy_meV_per_magnetic_atom": 7.6}, {"order": "no moments", "energy_meV_per_magnetic_atom": 26}]}, "structure": {"cell": {"a": 19.367, "b": 3.987, "c": 9.312, "beta": 93.53}, "sites": [["La", "4i", 0.0905, 0, 0.5134], ["La", "4i", 0.1535, 0, 0.9916], ["La", "4i", 0.2766, 0, 0.6621], ["La", "4i", 0.4951, 0, 0.807], ["Co", "2a", 0, 0, 0], ["Au", "4i", 0.3361, 0, 0.2651]], "relaxed_in": "r²SCAN", "starting_structure": "a calculated one from the Alexandria database"}, "ground_state": {"method": "r²SCAN", "program": "dft", "energy_above_hull_meV_per_atom": 48}, "notes_on_the_results": {"notes": ["A rougher run with slight opposed spins ended close enough in energy to parallel spins that those may not be the lowest, so the kind of order isn't decided.", "By their coarse meshes of k-points, the list's energies can be several meV off.", "This is the lowest state found from 14 collinear starts. The list's distances and energies, per magnetic atom, are from rougher runs with fewer k-points, on the structure relaxed from parallel spins. With the two compared states relaxed and with the full k-points, the best other state lies 17.8 meV per magnetic atom higher. One rougher run, whose opposed spins are slight within the atomic spheres, ended 4.8 meV per magnetic atom above parallel spins, and isn't counted among the other states. So parallel spins may lead by less or not at all. The atoms that count as magnetic here are half of the La and all of the Co."]}}